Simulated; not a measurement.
{"subject": "Diffusion of one Zn adatom at a B step (with a triangular microfacet) of Al(111)", "series": ["Adatoms at a B step (with a triangular microfacet) of Al(111), in which the adatom changes", "Zn adatoms at a B step (with a triangular microfacet) of metals' close-packed faces, in which the substrate's metal changes"], "substrate": "The cell has Al₉₆ and one adatom, in 11.28 × 13.23 Å at 90°, and is 25.3 Å high. It was cut from the fcc crystal (a = 3.990 Å in r²SCAN+rVV10), with close-packed rows along x, and its lowest 48 atoms are held. The slab is the vicinal (3 3 2) face, whose straight steps have no kinks and lie only five or six rows apart. The clean slab was relaxed in each semilocal method, also from one random shake, which found nothing lower by over 0.02 eV. No other reconstruction was tried, whatever the real face does.", "method": {"r²SCAN+rVV10": "Plane-wave PAW in the DFT code, with a cutoff of 450 eV (the middle of a smooth one), 3 × 3 k-points centred on Γ, Gaussian smearing of 0.15 eV extrapolated to zero, and a dipole correction. Sites and saddles were run without spin, unless a test of each found a lower magnetic state. Each site and saddle is converged to 0.03 eV/Å on DFT's own forces, and each saddle's DFT curvature along its path is negative or nearly zero, unless a doubt says otherwise. Forces had an SCF tolerance of 1e-6 eV an atom, which is looser than the default. Each energy had the default, and the program's search for lower electronic states.", "PBEsol": "Converged in the same way at its own lattice constant (+0.6%), with a cutoff of 420 eV. Its points began at r²SCAN+rVV10's, and it had no search of its own for other sites or paths.", "RPBE": "Converged in the same way at its own lattice constant (+1.9%), with a cutoff of 420 eV. r²SCAN+rVV10's points didn't give its barriers, so it had a search of its own, from those paths.", "search": "The learned potential PET-MAD-S v1.6.0, corrected to this case's 41 r²SCAN+rVV10 points, proposed the structures. From 19 unlike places it found 7 sites and traced 5 paths between sites, and 3 exchanges with one surface atom, of which DFT followed the lowest if it came within about 0.6 eV of the hops. Every energy here is DFT's, but which sites a saddle joins, and the stability of each point in other directions, rest on that corrected potential.", "left_out": "The energies have no zero-point or thermal part, and no spin–orbit coupling. The cell is neutral, and the surface has no defects but those named."}, "known_errors": ["Against 5 measured barriers along steps, r²SCAN+rVV10's median error is 35% (0.27 eV), and against 10 measured Ehrlich–Schwoebel barriers it is 0.15 eV (120% of their mean size), with 0.68 eV the worst. PBEsol's are 39% and 136%, and RPBE's 30% and 98%. Always guessing the median measured value would err by 18% and 0.05 eV (44%), so both miss our marks. It was noticed afterwards that one measured descent probably counts from a trap at the step's brink. Counted so, r²SCAN+rVV10's median error falls to 0.10 eV (85%), which still misses. Real steps have kinks, at which descent can be easier. On flat faces, mostly of metals, r²SCAN+rVV10's barriers have a median error of 26% against 87 measurements, which misses our mark of 20%.", "Against 26 measured adsorption energies of metal atoms, nearly all on metals, r²SCAN+rVV10's median error is 26% (0.53 eV; always guessing the measured median gives 15%), and it binds too strongly in 21. That misses our mark of 10%.", "A harder search from other starts, begun on another potential, was made for 7 random cases of this sort (1 slower one had not ended, and may do worse). It changed none of 27 barriers by over 0.03 eV, and 1 more had a value in only one of the searches. Rearranged structures are only met by chance, and it met one over 0.1 eV below the usual search's lowest in none of those cases.", "In 4 random cases at steps, one more layer with a finer k-mesh and more vacuum changed barriers by a mean of 0.02 eV (4% of their mean size) and at most 0.05 eV, and adsorption energies by a mean of 0.01 eV (1% or less of their mean size) and at most 0.01 eV. It changed one case's Ehrlich–Schwoebel barriers by more, from +0.09 to -0.06 eV by a hop, and from -0.07 to -0.16 by exchange. Wider terraces weren't tried. "], "meanings": "An adsorption energy is from the clean slab and the free atom, and is negative where the atom binds. The terrace's hop runs along the step, between the first and second rows behind the edge's own. A barrier for descending counts from the lowest site at the brink, or from the terrace's if the brink has none. An Ehrlich–Schwoebel barrier is the descent's saddle less that of the terrace's hop. In an exchange the adatom takes the place of an atom of the edge, and pushes it out to the step's foot. Exchange on the terrace and along the foot isn't covered, though on some (100) faces it is the terrace's easier move.", "energies_eV": {"barrier for hopping on the terrace": {"r²SCAN+rVV10": 0.098, "PBEsol": 0.085, "RPBE": 0.073}, "barrier for hopping along the step's foot": {"r²SCAN+rVV10": 0.332, "PBEsol": 0.306, "RPBE": 0.223}, "barrier for descending by a hop": {"r²SCAN+rVV10": 0.075, "PBEsol": 0.089, "RPBE": 0.035}, "barrier for descending by exchange": {"r²SCAN+rVV10": 0.016, "PBEsol": 0.009, "RPBE": 0.041}, "energy at the step's foot, from the terrace": {"r²SCAN+rVV10": -0.71, "RPBE": -0.474}, "adsorption energy at the step's foot": {"r²SCAN+rVV10": -1.529, "PBEsol": -1.493, "RPBE": -0.761}}, "agreement_between_methods": ["The barrier for hopping along the step's foot spans 0.109 eV among these 3 methods, or 38% of their mean size.", "The adsorption energy at the step's foot spans 0.768 eV among these 3 methods, or 61% of their mean size.", "Of descent by a hop and descent by exchange, descent by exchange is lower in r²SCAN+rVV10 and PBEsol, while the two lie within 0.02 eV in RPBE.", "They agree on the sign of each energy that more than one of them gives."], "rates_per_second": {"about": "At 25, 100, 250 and 400 °C, for crossing one copy of that saddle from the site that its barrier counts from, by transition-state theory with no tunnelling or recrossing. Every method takes r²SCAN+rVV10's prefactors, which treat the adatom alone, on a held slab, as a quantum harmonic oscillator. The prefactors haven't been checked against measurements, and an error of 0.1 eV in a barrier changes a rate 49-fold at 25 °C and 5.6-fold at 400 °C.", "hopping on the terrace": {"prefactor": "1.9e12, 1.9e12, 1.9e12, 1.9e12 (from vibrations of 2.1, 2.3 and 3.4 THz at the site, and 2.7 and 3.4 THz across the saddle)", "note": "The barrier is under 3 kT from 25 °C in RPBE, and from 100 °C in PBEsol, and from 250 °C in r²SCAN+rVV10. The motion is then no longer by separate hops, and the rate is only a scale.", "r²SCAN+rVV10": "4.1e10, 8.9e10, 2.1e11, 3.4e11", "PBEsol": "6.8e10, 1.3e11, 2.8e11, 4.3e11", "RPBE": "1.1e11, 1.9e11, 3.7e11, 5.3e11", "fastest_over_slowest": "2.6, 2.2, 1.7, 1.5"}, "hopping along the step's foot": {"prefactor": "2.6e12, 2.6e12, 2.6e12, 2.6e12 (from vibrations of 2.6, 3.8 and 4.0 THz at the site, and 3.0 and 5.0 THz across the saddle)", "r²SCAN+rVV10": "6.4e6, 8.6e7, 1.7e9, 8.6e9", "PBEsol": "1.8e7, 1.9e8, 3.0e9, 1.3e10", "RPBE": "4.5e8, 2.6e9, 1.9e10, 5.6e10", "fastest_over_slowest": "70, 30, 11, 6.5"}, "descending by a hop": {"prefactor": "1.3e12, 1.3e12, 1.3e12, 1.3e12 (from vibrations of 2.0, 2.3 and 3.4 THz at the site, and 3.4 and 3.6 THz across the saddle)", "note": "The barrier is under 3 kT from 25 °C in r²SCAN+rVV10 and RPBE, and from 100 °C in PBEsol. The motion is then no longer by separate hops, and the rate is only a scale.", "r²SCAN+rVV10": "6.8e10, 1.2e11, 2.4e11, 3.4e11", "PBEsol": "3.9e10, 7.9e10, 1.7e11, 2.7e11", "RPBE": "3.2e11, 4.2e11, 5.8e11, 6.9e11", "fastest_over_slowest": "8.2, 5.4, 3.3, 2.5"}, "descending by exchange": {"prefactor": "1.9e12, 1.9e12, 1.9e12, 1.9e12 (assumed to be that for hopping on the terrace, so these rates may be tenfold off or more)", "note": "The barrier is under 3 kT from 25 °C in r²SCAN+rVV10, PBEsol and RPBE. The motion is then no longer by separate hops, and the rate is only a scale.", "r²SCAN+rVV10": "1.0e12, 1.1e12, 1.3e12, 1.4e12", "PBEsol": "1.3e12, 1.4e12, 1.5e12, 1.6e12", "RPBE": "3.8e11, 5.2e11, 7.5e11, 9.2e11", "fastest_over_slowest": "3.5, 2.7, 2, 1.7"}}, "sites_and_saddles_in_r²SCAN+rVV10": {"terrace site": {"nearest_neighbours_A": "2 Al at 2.59, 1 Al at 2.61", "distance_beyond_the_edge's_row_A": -4.02, "height_over_the_edge's_row_A": 2.0, "most_displaced_atom_of_the_slab": "Al, by 0.08 Å", "adatom's_Hirshfeld_moment_muB": 0.0, "change_in_the_work_function_eV": 0.0, "atoms_around_the_adatom_A": "Zn 0.00 0.00 0.00; Al 1.48 -0.43 -2.08; Al -1.49 -0.43 -2.08; Al 0.00 2.03 -1.65; Al 0.00 -2.77 -2.52; Al 2.84 1.98 -1.66; Al -2.84 1.98 -1.66"}, "saddle on the terrace": {"energy_over_the_terrace_site_eV": 0.098, "nearest_neighbours_A": "2 Al at 2.56, 1 Al at 2.82", "distance_beyond_the_edge's_row_A": -3.39, "height_over_the_edge's_row_A": 2.0, "most_displaced_atom_of_the_slab": "Al, by 0.16 Å", "adatom's_Hirshfeld_moment_muB": 0.0, "change_in_the_work_function_eV": 0.01, "adatom's_rough_share_of_the_motion_along_the_path": 0.88, "atoms_around_the_adatom_A": "Zn 0.00 0.00 0.00; Al 0.47 -1.12 -2.25; Al -1.10 1.45 -1.81; Al 1.82 1.32 -1.71; Al -2.37 -1.01 -2.11; Al 0.40 3.72 -1.37; Al 3.27 -1.04 -2.18"}, "site at the brink": {"energy_over_the_terrace_site_eV": 0.136, "nearest_neighbours_A": "2 Al at 2.59, 1 Al at 2.60", "distance_beyond_the_edge's_row_A": -1.58, "height_over_the_edge's_row_A": 1.96, "most_displaced_atom_of_the_slab": "Al, by 0.11 Å", "adatom's_Hirshfeld_moment_muB": 0.0, "change_in_the_work_function_eV": -0.01, "atoms_around_the_adatom_A": "Zn 0.00 0.00 0.00; Al 1.50 -0.46 -2.06; Al -1.50 -0.46 -2.06; Al 0.00 2.01 -1.65; Al 0.00 -2.81 -2.44; Al 2.85 1.93 -1.66; Al -2.86 1.93 -1.67"}, "saddle of the descent by a hop": {"energy_over_the_terrace_site_eV": 0.21, "nearest_neighbours_A": "2 Al at 2.49", "distance_beyond_the_edge's_row_A": 0.42, "height_over_the_edge's_row_A": 1.86, "most_displaced_atom_of_the_slab": "Al, by 0.27 Å", "adatom's_Hirshfeld_moment_muB": 0.0, "change_in_the_work_function_eV": -0.02, "adatom's_rough_share_of_the_motion_along_the_path": 0.97, "atoms_around_the_adatom_A": "Zn 0.00 0.00 0.00; Al -1.67 -0.05 -1.85; Al 1.67 -0.05 -1.85; Al 0.00 -2.34 -2.26; Al 0.00 1.26 -3.75; Al 2.86 -2.46 -2.31; Al -2.86 -2.46 -2.31"}, "saddle of the descent by exchange": {"energy_over_the_terrace_site_eV": 0.152, "nearest_neighbours_A": "1 Al at 2.50, 1 Al at 2.52, 1 Al at 2.69", "distance_beyond_the_edge's_row_A": -1.22, "height_over_the_edge's_row_A": 1.82, "most_displaced_atom_of_the_slab": "Al, by 0.37 Å", "adatom's_Hirshfeld_moment_muB": 0.0, "change_in_the_work_function_eV": -0.02, "adatom's_rough_share_of_the_motion_along_the_path": 0.59, "atoms_around_the_adatom_A": "Zn 0.00 0.00 0.00; Al -0.48 1.85 -1.61; Al 1.20 -0.93 -2.01; Al -1.74 -0.77 -1.90; Al 2.43 1.48 -1.56; Al -3.26 1.60 -1.61; Al -0.33 -3.22 -2.39; Al -0.33 0.47 -4.04"}, "site at the step's foot": {"energy_over_the_terrace_site_eV": -0.71, "nearest_neighbours_A": "1 Al at 2.58, 2 Al at 2.64, 1 Al at 2.65, 1 Al at 2.66", "distance_beyond_the_edge's_row_A": 2.28, "height_over_the_edge's_row_A": -0.27, "most_displaced_atom_of_the_slab": "Al, by 0.25 Å", "adatom's_Hirshfeld_moment_muB": 0.0, "change_in_the_work_function_eV": 0.02, "atoms_around_the_adatom_A": "Zn 0.00 0.00 0.00; Al 0.00 -1.01 -2.37; Al -1.42 1.46 -1.68; Al 1.43 1.46 -1.68; Al -1.45 -2.22 -0.13; Al 1.45 -2.22 -0.13; Al -2.84 -0.91 -2.18; Al 2.84 -0.91 -2.18; Al 0.00 3.88 -1.37"}, "saddle along the step's foot": {"energy_over_the_terrace_site_eV": -0.378, "nearest_neighbours_A": "2 Al at 2.47, 2 Al at 2.83", "distance_beyond_the_edge's_row_A": 2.3, "height_over_the_edge's_row_A": -0.17, "most_displaced_atom_of_the_slab": "Al, by 0.22 Å", "adatom's_Hirshfeld_moment_muB": 0.0, "change_in_the_work_function_eV": -0.01, "adatom's_rough_share_of_the_motion_along_the_path": 0.91, "atoms_around_the_adatom_A": "Zn 0.00 0.00 0.00; Al 0.00 -2.47 -0.10; Al 0.00 1.57 -1.91; Al -1.43 -0.94 -2.25; Al 1.43 -0.94 -2.25; Al -2.85 -2.32 -0.23; Al 2.85 -2.32 -0.23; Al 2.83 1.47 -1.89; Al -2.83 1.47 -1.89"}}, "clean_surface": {"work_function_eV": {"r²SCAN+rVV10": 4.13, "PBEsol": 4.11, "RPBE": 3.99}}, "free_atom": {"moment_muB": {"r²SCAN+rVV10": 0.0, "PBEsol": 0.0, "RPBE": 0.0}}, "run_times": ["r²SCAN+rVV10 relaxation of a bulk metal in the DFT code (1 atoms): 7 s on 8 vCPUs (AMD EPYC).", "r²SCAN+rVV10 relaxation of a clean slab (96 atoms): 130 s on 16 vCPUs (AMD EPYC).", "search for sites and paths on the learned potential PET-MAD-S v1.6.0 (97 atoms): 387 s on 8 vCPUs (Intel Xeon).", "r²SCAN+rVV10 single points that steer the search in the DFT code, 6 runs (97 atoms): 9 to 20 s each on one H100.", "search for sites and paths on the learned potential PET-MAD-S v1.6.0, corrected to the DFT points so far, 9 runs (97 atoms): 223 to 1,117 s each on 8 vCPUs (AMD EPYC, Intel Xeon).", "r²SCAN+rVV10 points that settle a minimum, and its search for lower states, in the DFT code, 4 runs (97 atoms): 25 to 33 s each on one H100.", "r²SCAN+rVV10 points that settle a saddle, and its search for lower states, in the DFT code, 6 runs (97 atoms): 24 to 40 s each on one H100.", "r²SCAN+rVV10 single point of a clean slab, with the search for lower states, in the DFT code (96 atoms): 420 s on 16 vCPUs (Intel Xeon Platinum 8488C).", "r²SCAN+rVV10 states of a free atom in the DFT code (1 atoms): 23 s on 8 vCPUs (AMD EPYC).", "r²SCAN+rVV10 single points for the adatom's vibrations in the DFT code, 6 runs (97 atoms): 16 to 24 s each on one H100.", "PBEsol relaxation of a bulk metal in the DFT code (1 atoms): 5 s on 8 vCPUs (AMD EPYC).", "PBEsol relaxation of a clean slab, 2 runs (96 atoms): 25 to 84 s each on 16 vCPUs (AMD EPYC).", "PBEsol single point of a clean slab, with the search for lower states, in the DFT code (96 atoms): 185 s on 16 vCPUs (Intel Xeon 6975P-C).", "PBEsol states of a free atom in the DFT code (1 atoms): 11 s on 8 vCPUs (AMD EPYC).", "PBEsol points that settle a minimum, and its search for lower states, in the DFT code, 3 runs (97 atoms): 20 to 28 s each on one H100.", "PBEsol points that settle a saddle, and its search for lower states, in the DFT code, 5 runs (97 atoms): 22 to 37 s each on one H100.", "RPBE relaxation of a bulk metal in the DFT code (1 atoms): 6 s on 8 vCPUs (AMD EPYC).", "RPBE relaxation of a clean slab, 2 runs (96 atoms): 47 to 169 s each on 16 vCPUs (Intel Xeon, Intel Xeon 6975P-C).", "RPBE single point of a clean slab, with the search for lower states, in the DFT code (96 atoms): 133 s on 16 vCPUs (AMD EPYC).", "RPBE states of a free atom in the DFT code (1 atoms): 7 s on 8 vCPUs (AMD EPYC).", "RPBE points that settle a minimum, and its search for lower states, in the DFT code, 5 runs (97 atoms): 22 to 33 s each on one H100.", "RPBE points that settle a saddle, and its search for lower states, in the DFT code, 8 runs (97 atoms): 29 to 51 s each on one H100.", "RPBE single points that steer the search in the DFT code, 3 runs (97 atoms): 10 to 19 s each on one H100."]}